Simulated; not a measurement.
{"formula": "CuSbOSe", "space_group": "Aem2", "property": "band gap", "method": {"name": "HSE06, without phonons or spin–orbit coupling, but for the values that name the coupling", "program": "dft", "known_error": "In our tests on 80 compounds of Cu or Ag, HSE06 missed the measured gap by 0.35 eV on average, and was usually too narrow."}, "notes": ["HSE06's band edges were sought on its k-mesh, at points where the ground state's bands lie at or near their edges, and where its own levels pointed to a narrower gap. So a place that symmetry doesn't fix is usually taken from those bands, and is only rough.", "The change that spin–orbit coupling makes to the gap is from HSE06 made self-consistent with it.", "Coordinates of k are in the reciprocal axes of the conventional cell."], "values": {"band_gap_eV": 1.4, "gap_type": "indirect", "valence_top_at": "near k = (0, 0.33, 0)", "conduction_bottom_at": "zone-boundary point k = (0.5, 0, 0)", "least_direct_gap_eV": 1.54, "least_direct_gap_at": "zone-boundary point k = (0.5, 0, 0)", "band_gap_with_spin_orbit_eV": 1.36, "least_direct_gap_with_spin_orbit_eV": 1.5}, "structure": {"cell": {"a": 8.858, "b": 5.559, "c": 5.834}, "sites": [["Cu", "4a", 0, 0, 0], ["Sb", "4c", 0.3662, 0.25, 0.1527], ["O", "4b", 0.5, 0, 0.5019], ["Se", "4c", 0.1693, 0.25, 0.7833]], "relaxed_in": "r²SCAN", "starting_structure": "a calculated one from the Open Quantum Materials Database"}, "ground_state": {"method": "r²SCAN", "program": "dft", "energy_above_hull_meV_per_atom": 73, "band_gap_eV": 0.82, "band_gap_with_spin_orbit_eV": 0.8, "magnetic_order": "none"}, "run_times": {"this_property": ["HSE06 single point with band energies, 2 runs (8 atoms): 20 s (32 k-points, bands at 1 k-point) and 53 s (147 k-points, bands at 4 k-points) on 16 vCPUs (AMD EPYC).", "HSE06+SOC single point with band energies (8 atoms, 32 k-points, bands at 1 k-point): 2.8 min on 16 vCPUs (AMD EPYC).", "Together these used 63 vCPU-minutes."]}}